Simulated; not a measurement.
{"formula": "Sr3CuAg", "space_group": "C2/m", "property": "plasma frequency and Fermi velocity", "method": {"name": "r²SCAN", "program": "The DFT code and BoltzTraP2 26.3.1", "known_error": "In our tests on 28 metals, its plasma frequencies missed the measured ones by 13% in the median and were mostly too high, most of all in the magnets Fe and FeSn, at 1.7 and 2.6 times the measured."}, "notes": ["BoltzTraP2 interpolated the bands from 3692 irreducible k-points. The sums over the Fermi surface are at 300 K, without spin–orbit coupling. The plasma frequency is Drude's, unscreened. All electrons are taken to have one mean free path λ, which isn't calculated. Correlations that make electrons heavier are left out."], "structure": {"cell": {"a": 18.156, "b": 4.295, "c": 9.411, "beta": 99.13}, "sites": [["Sr", "4i", 0.0594, 0, 0.3311], ["Sr", "4i", 0.2226, 0, 0.6983], ["Sr", "4i", 0.3951, 0, 0.0445], ["Cu", "4i", 0.2293, 0, 0.0409], ["Ag", "4i", 0.4275, 0, 0.4027]], "relaxed_in": "r²SCAN", "starting_structure": "a calculated one from the Alexandria database"}, "values": {"plasma_frequency_eV": 2.7, "rms_fermi_velocity_1e5_m_per_s": 3.89, "resistivity_times_mean_free_path_1e-16_ohm_m2": 28.0, "lowest_plasma_frequency_eV": 2.18, "highest_plasma_frequency_eV": 3.11, "resistivity_times_mean_free_path_along_best_axis_1e-16_ohm_m2": 21.8, "resistivity_times_mean_free_path_along_worst_axis_1e-16_ohm_m2": 42.1}, "ground_state": {"method": "r²SCAN", "program": "dft", "energy_above_hull_meV_per_atom": 40, "magnetic_order": "none"}, "notes_on_the_results": {"notes": ["The plasma frequency is 3.11 eV at 4° from [10−1], 2.72 along b and 2.18 at 21° from the normal to the ab plane, with a root mean square of 2.70. On their own k-mesh, these sums have 0.67 states per eV and atom at the Fermi level.", "The resistivity times λ is 21.8 × 10⁻¹⁶ Ω m² at 2° from [10−1], 26.8 along b and 42.1 at 24° from the normal to the ab plane, with a harmonic mean of 28.0."]}, "run_times": {"this_property": ["r²SCAN single point with band energies, 12 runs (10 atoms, 144 k-points): from 15 s (bands at 69 k-points) to 41 s (bands at 923 k-points) on 16 vCPUs (AMD EPYC), summing to 5.5 min.", "BoltzTraP2, band interpolation and Boltzmann transport, 4 runs (10 atoms): from 3 s (7 bands, 69 irreducible k-points) to 8 s (8 bands, 1,132 irreducible k-points) on 4 vCPUs (AMD EPYC), summing to 17 s.", "BoltzTraP2, band interpolation and Boltzmann transport (10 atoms, 8 bands, 3,692 irreducible k-points): 28 s on 32 vCPUs (Intel Xeon).", "Together these used 1.7 vCPU-hours."]}}